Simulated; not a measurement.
{"formula": "CsF", "space_group": "Fm-3m", "property": "the electronic and static permittivities, Born charges and optical vibrations at Γ", "method": {"name": "the dielectric response, starting from the crystal as relaxed in r²SCAN+D3", "program": "our DFT code", "run_in": "r²SCAN+D3", "as_run": ["Our DFT code calculated the response to a field and the vibrations at Γ by perturbation theory in r²SCAN+D3, for the relaxed crystal."], "by_quantity": ["birefringence: r²SCAN+D3, of the electrons alone, at long wavelengths; in size", "refractive index: r²SCAN+D3, of the electrons alone, at long wavelengths"], "in_general": "Perturbation theory gives the electronic permittivity and, except in most magnets, the Born charges. Where it can't take the ground state's functional, another stands in. Harmonic vibrations give the ions' part. Against measurements, r²SCAN's electronic permittivity was typically 5% off (HSE06's 2%), at worst 31% high or 66% low, and the top frequency 3%. Across 120 crystals, r²SCAN's static permittivity was typically 4% off below 20, and 21% above. Our DFT code gives the electrons' response and force constants. A repeat uses VASP. Our own scripts take slopes where runs give only forces or Berry phases, impose symmetry and sum rules, find the modes, and apply Gonze and Lee's formulas."}, "notes": ["Our DFT code calculated the response to a field and the vibrations at Γ by perturbation theory in r²SCAN+D3, for the relaxed crystal."], "structure": {"cell": {"a": 5.981}, "sites": [["Cs", "4a", 0, 0, 0], ["F", "4b", 0.5, 0.5, 0.5]], "relaxed_in": "r²SCAN+D3", "starting_structure": "a measured one from the Crystallography Open Database"}, "values": {"electronic_permittivity": 2.29, "static_permittivity": 8.0, "refractive_index": 1.514, "birefringence": 0, "lowest_optical_vibration_at_Γ_in_cm⁻¹": 130, "highest_vibration_at_Γ_without_the_longitudinal_shift_in_cm⁻¹": 130, "highest_vibration_at_Γ_with_the_longitudinal_shift_in_cm⁻¹": 242}, "notes_on_the_results": {"notes": ["Electronic permittivity ε∞, with the ions held: 2.29. Well below the gap and above the vibrations, the mean gives a refractive index of 1.514.", "Born charges in e, as means over directions: Cs +1.32, F −1.32.", "Static permittivity, with the ions free and the cell held: 8.01. The ions' part comes from the vibration at 130 cm⁻¹, whose kinetic energy is 87% F and 13% Cs.", "Optical vibrations at Γ, without the longitudinal shift, in cm⁻¹: 130* (×3). Those marked * are infrared-active. With the field that a long polar wave brings, the highest frequency in any direction is 242 cm⁻¹."]}, "run_times": {"this_calculation": ["Our DFT code, r²SCAN+D3 DFPT Γ-point phonons, permittivity and Born charges with their ground state (2 atoms, 6×6×6 k-mesh): 9 s on 4 vCPUs (AMD EPYC)."]}}